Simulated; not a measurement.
{"formula": "C22H16Cl4CuS18", "space_group": "P-1", "property": "magnetic ground state among collinear orders", "method": {"name": "r²SCAN+rVV10", "program": "dft", "known_error": "On insulators without a U in our tests, it told rightly whether a magnet has a net moment or is an antiferromagnet in 124 of 135, missed measured ordered moments by 0.4 μB on average, and gave an order to 9 of 22 that really have none. Its competing phases and elements may have used any of our builds. Put on one zero, their energies agreed within 0.13 meV per atom in nine of ten, but about one magnetic run in fifty ended in another state."}, "notes": ["The moments are spins alone, and a site's is that within a sphere whose radius is about 0.4 of its atom's shortest bond.", "A label such as Cl1 counts that element's sites, in the structure's order.", "r²SCAN binds monovalent Cu in halides too weakly against divalent Cu and the metal, by 0.3 to 0.5 eV for each Cu atom in our tests against measurement. So it makes the real CuCl, CuBr and CuI unstable, and halides with less Cu too stable.", "Without a U, the gap in r²SCAN+rVV10 of a compound with moments on an open d shell can be several times too narrow."], "caution": "Some of these results are doubtful; see the notes after them.", "values": {"magnetic_order": "ferromagnetic", "kind_of_order_is_decided_in_this_method": false, "net_moment_μB_per_formula_unit": 1.0, "magnetisation_T": 0.013, "site_moments_μB": {"Cu": 0.55, "Cl1": 0.08, "Cl2": 0.09}, "list_of_orders": [{"order": "spins opposed in all of the Cu–Cu pairs at 7.72 Å, all at 9.30 Å and all at 13.94 Å", "energy_meV_per_magnetic_atom": -0.1}, {"order": "spins opposed in all of the Cu–Cu pairs at 7.72 Å, all at 9.30 Å and none at 13.94 Å", "energy_meV_per_magnetic_atom": -0.1}, {"order": "spins opposed in all of the Cu–Cu pairs at 7.72 Å, none at 9.30 Å and none at 13.94 Å", "energy_meV_per_magnetic_atom": -0.1}, {"order": "spins opposed in all of the Cu–Cu pairs at 7.72 Å, none at 9.30 Å and all at 13.94 Å", "energy_meV_per_magnetic_atom": -0.1}, {"order": "parallel spins", "energy_meV_per_magnetic_atom": 0}]}, "structure": {"cell": {"a": 7.72, "b": 9.305, "c": 13.94, "alpha": 71.65, "beta": 84.93, "gamma": 69.81}, "sites": [["Cu", "1a", 0, 0, 0], ["C", "2i", 0.0095, 0.9983, 0.362], ["C", "2i", 0.0421, 0.4676, 0.1258], ["C", "2i", 0.1395, 0.8789, 0.4322], ["C", "2i", 0.141, 0.7421, 0.7812], ["C", "2i", 0.2691, 0.8195, 0.7574], ["C", "2i", 0.3303, 0.6211, 0.5678], ["C", "2i", 0.3439, 0.2189, 0.775], ["C", "2i", 0.3723, 0.473, 0.6449], ["C", "2i", 0.4192, 0.7685, 0.9422], ["C", "2i", 0.4481, 0.7134, 0.5381], ["C", "2i", 0.4866, 0.7814, 0.2103], ["H", "2i", 0.0222, 0.5881, 0.0744], ["H", "2i", 0.0848, 0.4626, 0.1996], ["H", "2i", 0.1419, 0.3761, 0.0968], ["H", "2i", 0.2781, 0.1345, 0.8189], ["H", "2i", 0.32, 0.7081, 0.9754], ["H", "2i", 0.3661, 0.8945, 0.9392], ["H", "2i", 0.386, 0.8737, 0.154], ["H", "2i", 0.4531, 0.2896, 0.0127], ["S", "2i", 0.0654, 0.1621, 0.2861], ["S", "2i", 0.1127, 0.7018, 0.507], ["S", "2i", 0.1807, 0.556, 0.8699], ["S", "2i", 0.2068, 0.9993, 0.66], ["S", "2i", 0.2123, 0.3773, 0.6797], ["S", "2i", 0.3407, 0.329, 0.4183], ["S", "2i", 0.3485, 0.8989, 0.447], ["S", "2i", 0.4228, 0.6227, 0.2863], ["S", "2i", 0.4845, 0.7472, 0.8174], ["Cl", "2i", 0.0577, 0.8318, 0.1603], ["Cl", "2i", 0.1858, 0.128, 0.0284]], "relaxed_in": "r²SCAN+rVV10", "starting_structure": "a measured one from the Crystallography Open Database"}, "ground_state": {"method": "r²SCAN+rVV10", "program": "dft", "energy_above_hull_meV_per_atom": 200}, "notes_on_the_results": {"notes": ["By their coarse meshes of k-points, the list's energies can be several meV off.", "The magnetic order is undecided, since the lowest states are too close to rank with confidence. One of them has opposed spins and no net moment, and the values are for another. The spins lie 7.7 Å or more apart and hardly couple, so they would be paramagnetic at all but the lowest temperatures.", "No state is clearly lower than this one, of those found from nine collinear starts. The list's distances and energies, per Cu, are from rougher runs with fewer k-points, on the structure relaxed from parallel spins. With the full k-points, and relaxed only where that promised a gain, the best other state lies 0.1 meV per Cu lower. That is so slight that parallel spins are shown by convention. The list leaves out further states, from 0.0 up."]}}